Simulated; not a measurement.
{"material": "amorphous Al₀.₆Sc₀.₄O₁.₅ on GaN", "family": "amorphous insulators on GaN and silicon carbide", "design": {"channel": "GaN", "host": "Al", "guest": "Sc", "share": 0.4, "nitrogen": 0}, "what": "one cell of amorphous Al₀.₆Sc₀.₄O₁.₅", "formula": "Al29Sc19O72", "method": "Quenched from the melt with the learned potential PET-MAD, which also gave the vibrations, and relaxed with its cell in r²SCAN (our DFT code). The gap with vibrations is from one snapshot, so its difference from the gap at rest is noisy. A gap is at Γ. It passes over one filled level for every 20 anions, and up to as many empty ones that are spread over fewer than ten atoms. Our DFT code is version 0.2.0, and VASP is version 6.6.1, in our patched build r10. PET-MAD gives forces in two ways, as the gradient of its energy and by a quicker direct prediction, which needn't agree with it. This cell was quenched with the gradient, and the glasses in the method's own check against measurements with the direct forces. The optical permittivity is from r²SCAN in VASP.", "check_against_measurements": {"summary": "Barriers for holes were compared with 18 photoemission values from three groups, mostly of simple oxides on GaN. A change of insulator within one group's values was 0.63 eV off, against 1.03 eV for predicting no change, but among the metal oxides alone it was hardly better than predicting no change. Barriers for electrons failed the same check (1.6 eV off, no better than no change), and oxynitrides, the interface's own dipole and the other properties are unchecked.", "properties": {"barrier for holes": {"bar": "missed, with an error in a change of 0.63 eV, where 0.5 was allowed and predicting no change gives 1.03", "least_change_taken_as_resolved": "0.65 eV"}}, "failed": {"barrier for electrons": "an error in a change of 1.63 eV, against a bar of 0.50 and 1.60 for predicting no change"}}, "known_limit": "Against 12 measured cases on GaN and SiC, ten of this method's conduction edges were within about 0.8 eV, as often high as low. MgO's was about 3 eV too low, and that of an oxide of Al and Ti 1.5 eV too high. So a change in the barrier for electrons between insulators was no better than predicting none.", "caveats": ["By our own rule, a cell is partly crystallised if its cations' strongest Bragg peak is over half a perfect crystal's. Glassy ones have 0.15 to 0.4 of it, and some lie between.", "The hybrid's gaps of these glasses can miss those of real films by about 2 eV either way. Silica's is 9.9 eV against a measured 8.9 (Afanas'ev and Stesmans, 2000), and MgO's barriers on GaN are 2.3 eV for holes and 0.1 for electrons, against a measured 1.2 and 2.8 (Supardan and colleagues, 2019)."], "quench_ps": 13.8, "partly_crystallised": false, "density_g_cm3": 3.234, "optical_permittivity_zz": 3.273, "gap_ev": {"r2scan": 4.439, "hse06": 5.538, "dielectric_dependent_pbe0": 6.824, "dielectric_dependent_pbe0_with_vibrations": 6.686}, "cations": {"Al": {"anions_around": 4.345, "median_bond_angstrom": 1.786}, "Sc": {"anions_around": 5.789, "median_bond_angstrom": 2.128}}, "largest_force_left_ev_angstrom": 0.023, "structure_from_learned_potential": {"lattice_angstrom": [[11.284, 0.0, 0.0], [0.0, 11.284, 0.0], [0.0, 0.0, 11.284]], "sites_fractional": [["O", 0.5356, 0.7383, 0.1313], ["O", 0.2, 0.8986, 0.7412], ["O", 0.2772, 0.1799, 0.826], ["O", 0.2222, 0.748, 0.1139], ["Al", 0.5477, 0.2322, 0.5579], ["O", 0.5691, 0.3675, 0.4734], ["Al", 0.5811, 0.3862, 0.3141], ["O", 0.823, 0.1042, 0.7106], ["Al", 0.2931, 0.8514, 0.39], ["O", 0.5927, 0.9816, 0.3021], ["O", 0.944, 0.4343, 0.3503], ["O", 0.2494, 0.6404, 0.8587], ["Sc", 0.4838, 0.9236, 0.7894], ["O", 0.4611, 0.0233, 0.0904], ["Al", 0.4306, 0.2377, 0.8207], ["O", 0.1612, 0.114, 0.615], ["Al", 0.1391, 0.579, 0.9492], ["Al", 0.9203, 0.192, 0.7974], ["Al", 0.5946, 0.07, 0.9958], ["Al", 0.2198, 0.7404, 0.7344], ["Sc", 0.5399, 0.9393, 0.5235], ["O", 0.9198, 0.4791, 0.1265], ["Sc", 0.7908, 0.9326, 0.7232], ["Al", 0.9064, 0.4224, 0.4995], ["O", 0.7425, 0.8061, 0.0667], ["Al", 0.4534, 0.0273, 0.2509], ["Sc", 0.8727, 0.456, 0.9611], ["O", 0.1774, 0.5048, 0.0805], ["Al", 0.3545, 0.4133, 0.6248], ["O", 0.8384, 0.6076, 0.8746], ["O", 0.629, 0.1086, 0.4975], ["Al", 0.1984, 0.6397, 0.2297], ["O", 0.7605, 0.0669, 0.041], ["O", 0.0154, 0.4947, 0.5889], ["O", 0.4109, 0.005, 0.6371], ["O", 0.4264, 0.812, 0.4669], ["Sc", 0.4328, 0.6365, 0.8399], ["Al", 0.2564, 0.9899, 0.6239], ["O", 0.6673, 0.257, 0.6513], ["O", 0.5589, 0.3355, 0.8469], ["O", 0.5894, 0.6266, 0.5412], ["O", 0.486, 0.0983, 0.8725], ["Sc", 0.7693, 0.2449, 0.1187], ["Al", 0.9574, 0.7718, 0.622], ["O", 0.3421, 0.4769, 0.4825], ["O", 0.8126, 0.9311, 0.2568], ["O", 0.2331, 0.3345, 0.2441], ["O", 0.6204, 0.907, 0.6769], ["O", 0.8852, 0.8706, 0.8751], ["O", 0.994, 0.9249, 0.0727], ["O", 0.2386, 0.9532, 0.9763], ["Al", 0.1771, 0.2245, 0.7185], ["Sc", 0.6765, 0.8158, 0.2363], ["O", 0.9516, 0.2324, 0.1569], ["O", 0.2223, 0.6611, 0.6002], ["O", 0.2076, 0.1249, 0.1411], ["O", 0.4404, 0.3734, 0.2572], ["O", 0.159, 0.514, 0.3254], ["O", 0.482, 0.4998, 0.0386], ["Sc", 0.8008, 0.5055, 0.264], ["Sc", 0.0865, 0.9516, 0.8788], ["Al", 0.644, 0.4807, 0.5571], ["Sc", 0.3302, 0.4077, 0.101], ["O", 0.8069, 0.726, 0.6711], ["Sc", 0.1173, 0.6081, 0.4725], ["O", 0.6994, 0.4854, 0.7077], ["Al", 0.0699, 0.4309, 0.7198], ["O", 0.1085, 0.1624, 0.3518], ["O", 0.2159, 0.7215, 0.3659], ["O", 0.6106, 0.5356, 0.2674], ["O", 0.0435, 0.7054, 0.9739], ["O", 0.2171, 0.3786, 0.6864], ["O", 0.9416, 0.9224, 0.6186], ["O", 0.3851, 0.1372, 0.3337], ["Sc", 0.7447, 0.6965, 0.4872], ["O", 0.2079, 0.9371, 0.4868], ["Al", 0.94, 0.7218, 0.8618], ["Al", 0.7366, 0.0048, 0.3788], ["Al", 0.6051, 0.7867, 0.9805], ["Sc", 0.9379, 0.8076, 0.3217], ["O", 0.8738, 0.291, 0.5595], ["O", 0.7177, 0.3288, 0.2678], ["O", 0.4324, 0.5245, 0.6986], ["Al", 0.7262, 0.627, 0.7694], ["Sc", 0.0475, 0.3883, 0.2185], ["O", 0.0434, 0.7263, 0.743], ["Al", 0.0724, 0.7905, 0.1], ["O", 0.8517, 0.0802, 0.4526], ["Al", 0.313, 0.4495, 0.3321], ["O", 0.0333, 0.2803, 0.7399], ["O", 0.6293, 0.9312, 0.9134], ["O", 0.962, 0.7138, 0.4794], ["Al", 0.8338, 0.9287, 0.0249], ["Sc", 0.0384, 0.0811, 0.1959], ["O", 0.7146, 0.4083, 0.0285], ["Al", 0.5008, 0.5892, 0.1705], ["O", 0.6138, 0.6787, 0.86], ["O", 0.0374, 0.9492, 0.3224], ["Sc", 0.0453, 0.0444, 0.4738], ["O", 0.3934, 0.7585, 0.7157], ["O", 0.0323, 0.703, 0.2198], ["Sc", 0.4067, 0.6594, 0.562], ["O", 0.5986, 0.2172, 0.0622], ["Al", 0.5623, 0.3598, 0.0024], ["O", 0.827, 0.3073, 0.8529], ["O", 0.3511, 0.9075, 0.2563], ["O", 0.3524, 0.5737, 0.2277], ["Al", 0.6954, 0.3409, 0.7747], ["O", 0.388, 0.2935, 0.9822], ["Al", 0.7826, 0.1694, 0.5676], ["Al", 0.2477, 0.1833, 0.2838], ["O", 0.7755, 0.51, 0.4765], ["O", 0.7855, 0.6909, 0.3077], ["O", 0.4458, 0.8019, 0.9353], ["Sc", 0.3139, 0.1136, 0.9962], ["O", 0.4264, 0.2725, 0.6524], ["O", 0.7043, 0.8647, 0.4547], ["O", 0.0461, 0.4865, 0.8637], ["O", 0.0107, 0.098, 0.88], ["Sc", 0.3553, 0.856, 0.0791]]}, "structure_after_r2scan": {"lattice_angstrom": [[11.143, 0.021, 0.135], [0.021, 11.385, 0.02], [0.135, 0.02, 11.287]], "sites_fractional": [["O", 0.5285, 0.7372, 0.1302], ["O", 0.2011, 0.8993, 0.7477], ["O", 0.2749, 0.179, 0.8289], ["O", 0.2286, 0.7442, 0.1149], ["Al", 0.5465, 0.2463, 0.5529], ["O", 0.5552, 0.378, 0.4655], ["Al", 0.5763, 0.3933, 0.3093], ["O", 0.8021, 0.1149, 0.7092], ["Al", 0.2965, 0.8534, 0.3964], ["O", 0.5954, 0.9814, 0.3076], ["O", 0.9439, 0.4222, 0.3419], ["O", 0.2487, 0.6406, 0.8597], ["Sc", 0.4823, 0.9228, 0.7868], ["O", 0.4679, 0.0206, 0.0918], ["Al", 0.4296, 0.2355, 0.8194], ["O", 0.161, 0.115, 0.6187], ["Al", 0.1359, 0.5729, 0.9457], ["Al", 0.913, 0.1934, 0.7899], ["Al", 0.5989, 0.0688, 0.9938], ["Al", 0.2189, 0.7423, 0.7385], ["Sc", 0.5442, 0.9461, 0.5224], ["O", 0.916, 0.476, 0.1208], ["Sc", 0.7827, 0.9413, 0.7442], ["Al", 0.9139, 0.4068, 0.4928], ["O", 0.7356, 0.802, 0.0673], ["Al", 0.4573, 0.0282, 0.2519], ["Sc", 0.8674, 0.4601, 0.9562], ["O", 0.171, 0.4853, 0.0673], ["Al", 0.3535, 0.4165, 0.6244], ["O", 0.8354, 0.617, 0.8823], ["O", 0.6233, 0.1184, 0.5139], ["Al", 0.1993, 0.6483, 0.2393], ["O", 0.7587, 0.0629, 0.0481], ["O", 0.0182, 0.4845, 0.5819], ["O", 0.4098, 0.0024, 0.6374], ["O", 0.4326, 0.8144, 0.4683], ["Sc", 0.4331, 0.6351, 0.841], ["Al", 0.2537, 0.99, 0.628], ["O", 0.6757, 0.3025, 0.6248], ["O", 0.56, 0.3286, 0.8413], ["O", 0.5949, 0.6172, 0.541], ["O", 0.4855, 0.0964, 0.8726], ["Sc", 0.7684, 0.2461, 0.1157], ["Al", 0.955, 0.7832, 0.6275], ["O", 0.3287, 0.4784, 0.4826], ["O", 0.8158, 0.9163, 0.2351], ["O", 0.2288, 0.3356, 0.2488], ["O", 0.624, 0.9084, 0.6718], ["O", 0.8898, 0.8733, 0.8881], ["O", 0.0024, 0.9245, 0.0776], ["O", 0.2363, 0.9551, 0.983], ["Al", 0.1762, 0.2247, 0.7217], ["Sc", 0.6724, 0.7932, 0.2387], ["O", 0.9538, 0.228, 0.1558], ["O", 0.2266, 0.6634, 0.6053], ["O", 0.214, 0.1296, 0.1444], ["O", 0.4376, 0.3777, 0.25], ["O", 0.1536, 0.5205, 0.3244], ["O", 0.4776, 0.4999, 0.03], ["Sc", 0.8029, 0.5006, 0.2633], ["Sc", 0.08, 0.9551, 0.884], ["Al", 0.6494, 0.468, 0.564], ["Sc", 0.327, 0.4046, 0.0984], ["O", 0.8051, 0.7324, 0.6743], ["Sc", 0.1232, 0.6061, 0.481], ["O", 0.7036, 0.4957, 0.7162], ["Al", 0.0679, 0.4291, 0.7172], ["O", 0.112, 0.1567, 0.3555], ["O", 0.2194, 0.7249, 0.3729], ["O", 0.6087, 0.5408, 0.259], ["O", 0.0446, 0.7009, 0.9784], ["O", 0.2179, 0.3778, 0.6922], ["O", 0.9374, 0.9326, 0.6282], ["O", 0.3908, 0.1407, 0.3328], ["Sc", 0.7521, 0.6867, 0.4922], ["O", 0.2056, 0.9363, 0.4928], ["Al", 0.9411, 0.7268, 0.8693], ["Al", 0.7461, 0.9876, 0.3609], ["Al", 0.6035, 0.7912, 0.9781], ["Sc", 0.9414, 0.8024, 0.3271], ["O", 0.8958, 0.2678, 0.5441], ["O", 0.7134, 0.3308, 0.2642], ["O", 0.4326, 0.5245, 0.6983], ["Al", 0.7284, 0.6344, 0.7737], ["Sc", 0.0481, 0.3863, 0.2065], ["O", 0.0421, 0.7316, 0.7452], ["Al", 0.0793, 0.7891, 0.0983], ["O", 0.8433, 0.072, 0.4414], ["Al", 0.3066, 0.452, 0.3306], ["O", 0.0309, 0.2814, 0.7408], ["O", 0.6359, 0.9329, 0.9038], ["O", 0.9656, 0.7169, 0.4879], ["Al", 0.8351, 0.9257, 0.0566], ["Sc", 0.0441, 0.0812, 0.2026], ["O", 0.7092, 0.4082, 0.0245], ["Al", 0.4959, 0.5869, 0.1622], ["O", 0.6107, 0.6834, 0.8614], ["O", 0.0307, 0.9492, 0.3297], ["Sc", 0.0417, 0.0462, 0.48], ["O", 0.3973, 0.7584, 0.7181], ["O", 0.0376, 0.7049, 0.2213], ["Sc", 0.4134, 0.6625, 0.5649], ["O", 0.6002, 0.2157, 0.0561], ["Al", 0.5588, 0.356, 0.9971], ["O", 0.8245, 0.3102, 0.8489], ["O", 0.3516, 0.9117, 0.2612], ["O", 0.3471, 0.5727, 0.224], ["Al", 0.6971, 0.3492, 0.7705], ["O", 0.3902, 0.2913, 0.9815], ["Al", 0.7799, 0.1668, 0.5563], ["Al", 0.2515, 0.1862, 0.2864], ["O", 0.7823, 0.498, 0.4801], ["O", 0.793, 0.6802, 0.3089], ["O", 0.445, 0.8092, 0.9354], ["Sc", 0.3173, 0.1106, 0.9963], ["O", 0.4262, 0.275, 0.6536], ["O", 0.7132, 0.8528, 0.4401], ["O", 0.0393, 0.4907, 0.8567], ["O", 0.9992, 0.0973, 0.8722], ["Sc", 0.3571, 0.8586, 0.0828]]}, "run_times": ["r²SCAN and HSE06 on the channel's crystal in our DFT code (4 atoms): 11 s on 16 vCPUs (Intel Xeon).", "melt and quench of the insulator on the channel with PET-MAD, 10 runs (302 atoms): 946 to 1,698 s each on 16 vCPUs (AMD EPYC, Intel Xeon).", "r²SCAN relaxation of the stack in our DFT code, 10 runs (392 atoms): 336 to 787 s each on 16 vCPUs (AMD EPYC, Intel Xeon).", "melt, quench and vibrations of the glass with PET-MAD, on its energy's gradient, 6 runs (120 atoms): 4,727 to 6,470 s each on 4 vCPUs (AMD EPYC).", "r²SCAN relaxation of the glass in our DFT code, 6 runs (120 atoms): 96 to 236 s each on 16 vCPUs (AMD EPYC, Intel Xeon).", "levels of the glass in our DFT code, once with HSE06 and twice with dielectric-dependent PBE0, 6 runs (120 atoms): 203 to 585 s each on 16 vCPUs (AMD EPYC, Intel Xeon)."]}